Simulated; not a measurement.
{"formula": "NiRuIn2", "space_group": "P4/mmm", "property": "optical response and colour of a metal", "method": {"name": "r²SCAN", "program": "dft", "known_error": "In our tests on 21 metals, its reflectance near 633 nm missed the measured one by 4 percentage points in the median, but by 19 to 28 in copper, TiN and AuAl₂, and in an earlier test by 38 in VN."}, "notes": ["The spectrum is that of independent particles, without local fields or spin–orbit coupling. The free electrons' damping isn't calculated, but taken as 0.1 eV. The transitions between bands are smeared by 0.1 eV, and their lifetimes, which would smooth peaks and dips, are left out.", "A reflectance is a flat surface's at normal incidence, and the colour is that of its mirror reflection in daylight. They and ε are means over polarisations. The film is free-standing and has that mean ε, and the sunlight is AM1.5G. The sphere is far smaller than the wavelength, and a value for a range is a mean over photon energy.", "The lowest plasmon is taken as the first energy at which ε₁ rises through zero with an ε₂ under 2, or under 5 if that zero is sharp. The strongest peak of energy loss can lie far higher. Over 8 eV ε₁ often grazes zero, so the plasmon can be many eV wide, and another zero could have counted. Its energy hasn't been tested against measurement."], "values": {"unscreened_plasma_energy_of_free_electrons_eV": 4.51, "least_unscreened_plasma_energy_over_polarisations_eV": 4.03, "polarisation_of_plasmon_and_onset": "across c", "lowest_plasmon_eV": 12.73, "interband_onset_eV": null, "reflectance_percent": {"450 nm": 42, "550 nm": 47, "633 nm": 51, "650 nm": 53}, "permittivity_at_633_nm": {"ε1": -2.1, "ε2": 14}, "interband_ε2": {"0.5 eV": 23, "0.75 eV": 27, "1 eV": 28, "1.25 eV": 26, "1.5 eV": 22, "2 eV": 13, "3 eV": 7.8, "5 eV": 9.3}, "plasmonic_quality_−ε1/ε2_at_633_nm": 0.15, "colour_CIELAB": {"L*": 74, "a*": 0, "b*": 5, "C*": 5}, "sunlight_absorbed_by_an_opaque_piece_percent": 46, "daylight_through_a_10_nm_film_percent": 33, "width_of_hyperbolic_range_eV": 0.0, "absorption_of_a_small_sphere_in_water_um2_per_um3": {"400 to 700 nm": 21, "700 to 1350 nm": 6.0}, "mean_interband_ε2_from_800_to_2500_nm": 26}, "structure": {"cell": {"a": 4.43, "c": 3.231}, "sites": [["Ni", "1a", 0, 0, 0], ["Ru", "1c", 0.5, 0.5, 0], ["In", "2e", 0, 0.5, 0.5]], "relaxed_in": "r²SCAN", "starting_structure": "a calculated one from the Alexandria database"}, "ground_state": {"method": "r²SCAN", "program": "dft", "energy_above_hull_meV_per_atom": 104, "magnetic_order": "none"}, "notes_on_the_results": {"notes": ["The free electrons' plasma energy is 4.51 eV (4.7 across c and 4.0 along c). The plasmon is given for light polarised across c, where the crystal conducts best. That polarisation's ε₁ first rises through zero at 2.09 eV, but with an ε₂ of 11 that is too damped to count as a plasmon. The lowest zero that is sharp, or has little loss, is the plasmon at 12.73 eV.", "Up to 8 eV, the mean ε₂ of the transitions between bands has local peaks of 29 at 1.1 eV, 14 at 4.6 eV and 15 at 6.1 eV. For light polarised across c, the ε₂ of the transitions between bands is already over 1 at 0.3 eV, the lowest energy that is looked at, so no onset is given. A clear window, in which it stays under 1 just above the plasmon, is looked for only where the plasmon lies under 5 eV.", "At 633 nm, depending on the polarisation, it reflects 50% across c and 54% along c, a contrast of 4 points.", "Between 0.5 and 5 eV, a small sphere of it in water absorbs with its most prominent peak at 3.08 eV, where its cross-section for each volume is 32 μm² per μm³ and ε is 0.83 + 7.9i for the polarisation that absorbs most. By 5 eV that cross-section has risen further, to 45. The sphere's plasmon needs ε₁ near −3.5 and a small ε₂.", "From 0.64 eV to 1.54 eV, ε₁ is negative for one polarisation and positive for another, and that is the widest of several such stretches. But to count as hyperbolic it has to be larger in size than ε₂ in both, and no such range is 0.05 eV wide. Within that stretch it comes nearest at 1.21 eV, where ε is −10 + 28i across c and 12 + 31i along c."]}, "run_times": {"this_property": ["r²SCAN single point with independent-particle optics (4 atoms, 882 k-points, 441-point k-mesh for the optics, 62 bands, k·p interpolation between the k-points): 54 s on 4 vCPUs (Intel Xeon)."]}}